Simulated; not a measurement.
{"material": "anatase TiO₂ with 4 Ta for Ti and 1 Ti vacancy in 16 formula units, in the lowest arrangement found, stress-free", "wanted": "its permittivity, soft modes and gap, as a capacitor's dielectric", "series": ["anatase TiO₂ with 4 M for Ti and 1 Ti vacancy in 16 formula units, in the lowest arrangement found, stress-free: M changes", "anatase TiO₂ with n times 4 Ta for Ti and 1 Ti vacancy, in the lowest arrangement found, stress-free: the share changes"], "method": "Plane-wave PAW DFT in VASP 6.6.1 (a patched build, r10), at 0 K and without spin, in a neutral periodic cell, Ti₁₁Ta₄O₃₂. It has a cutoff of 600 eV, mostly the GW potentials, a correction for Pulay stress, and 4 k-points, moved a quarter of a step off Γ. The learned potential PET-MAD relaxed all 215 distinct arrangements of the added and missing atoms. It then searched for distortions from 222 shaken starts, and PBEsol relaxed its lowest 6 minima and went on from the lowest. The arrangements had two searches, of which the second and longer favoured symmetric ones, and replaced the first only if PBEsol put it 3 meV per formula unit lower. As the cell repeats, its added Ta atoms form endless sheets of sites under 4 Å apart. Each functional relaxed the atoms and the lattice itself, and went on downhill wherever a vibration at Γ was unstable, alone or with a strain, whose stiffness was taken from the learned potential. So only distortions with this cell's period were tried. Force constants are by central differences: along all 138 directions in PBEsol, and along the soft and polar ones (29 in r²SCAN+rVV10 and 28 in the LDA) in the others, with PBEsol's between the rest. Optical permittivities and Born charges are by perturbation theory, which VASP doesn't have for meta-GGAs. So each permittivity that is labelled r²SCAN+rVV10 has that functional's structure and forces, but PBEsol's optical part and Born charges on that structure. For fields of 1 MV/cm, the atoms are relaxed at fixed strain under the field's forces on their zero-field Born charges, with the symmetry that the field leaves. Gaps are on a finer mesh through Γ. A hybrid's is for the r²SCAN+rVV10 structure, as PBEsol's gap there plus the hybrid's change from it on a coarse mesh. The dielectric-dependent hybrid is PBE0 with its share of exact exchange set to 1 over PBEsol's mean optical permittivity there.", "definitions": "Permittivities are relative and at fixed strain, for one domain with classical ions at 0 K, and have no part from moving walls, hopping defects or carriers. a, b and c are the conventional axes of the ideal anatase structure, as this cell deforms them. Where it shears them, values along a, b and c are along the three perpendicular directions that lie nearest to them. A mean is a third of the trace. A numerical range is for every force constant being 0.1 eV/Å² stiffer or softer, and a permittivity is given as over a value where a direction that carries a dipole is too flat to resolve. The permittivity between two fields is the change in electric displacement over the change in field, each applied to the relaxed cell. An axis's soft mode is the lowest transverse vibration that gives at least a tenth of the ions' permittivity along it, or else the one that gives most. Where several give about a tenth, a slight change in the forces can change which that is. A negative frequency is an imaginary one. A polar distortion is one that allows a polarisation which the ions on their ideal sites wouldn't, and may be only a dopant's off-centring. Shifts are from the nearest ideal sites, less the anions' mean shift. Their polarisation has no part from the electrons, and includes that of the atoms that move around a dopant or vacancy, which isn't ferroelectricity. Space groups hold within 0.012 Å, and coordinations are Hoppe's effective ones. A cell's framework is the bonds of the cations on Ti's sites, up to 1.3 times each one's mean length. The cell counts as its phase while it keeps most of the ideal framework's bonds, gains few others, and keeps roughly its shape, so it may be tilted, distorted, or rebuilt around a dopant.", "known_errors": ["Against measurements, where the first method is judged by marks that were set beforehand. In these checks alone, a cell with any polar distortion counts as having a 1/ε of 0, since none of the measured crystals is ferroelectric.", "1/ε of rutile, anatase, SnO₂ and GeO₂ at room temperature, in r²SCAN+rVV10, PBEsol and the LDA: 7 values are off by a mean 27%, 31% and 21%, or with signs −23%, −31% and −19% (mark 20%). That misses.", "1/ε of rutile, titanates and BaZrO₃ under 50 K, in r²SCAN+rVV10, PBEsol and the LDA: 6 values are off by a mean 32%, 49% and 31%, or with signs −27%, −49% and −2.7% (mark 20%). That misses.", "1/ε between undoped oxides or their axes, in r²SCAN+rVV10, PBEsol and the LDA: 20 changes are off by 23%, 24% and 26% of their mean size (mark 50%); the sign is right in 20, 20 and 20 of 20 (mark 80%). That passes. Scored again afterwards, with each polar cell's own permittivity: 20 changes are off by 24%, 26% and 26% of their mean size; the sign is right in 20, 19 and 20 of 20.", "1/ε with doping or alloying, in rutile, perovskites and MgO, where Al in rutile has only a sign, in r²SCAN+rVV10, PBEsol and the LDA: 7 changes are off by 132%, 122% and 136% of their mean size (mark 50%); the sign is right in 8, 5 and 7 of 10 (mark 80%). That misses. Scored again afterwards, with each polar cell's own permittivity: 7 changes are off by 62%, 72% and 63% of their mean size; the sign is right in 8, 6 and 7 of 10.", "SrTiO₃'s permittivity between ±1 MV/cm at room temperature, from a fit that is probably extrapolated, and which of two directions in rutile a field lowers more, in r²SCAN+rVV10, PBEsol and the LDA: 1 value is off by 39%, 54% and 17%, or with signs 39%, 54% and 17% (mark 30%); the sign is right in 1, 1 and 1 of 1 (mark 100%). That misses.", "Undoped oxides' soft modes at room temperature, in r²SCAN+rVV10, PBEsol and the LDA: 11 values are off by a mean 17%, 27% and 15%, or with signs −14%, −27% and −9% (mark 15%). That misses.", "Undoped oxides' lattice constants at room temperature, in r²SCAN+rVV10, PBEsol and the LDA: 12 values are off by a mean 0.2%, 0.3% and 1.2%, or with signs −0.2%, −0.3% and −1.2% (mark 0.5%). That passes.", "Undoped oxides' optical permittivity, which for the first method is PBEsol's on its structure, in r²SCAN+rVV10, PBEsol and the LDA: 7 values are off by a mean 15%, 16% and 15%, or with signs 15%, 16% and 15% (mark 10%). That misses.", "Undoped oxides' gaps, mostly optical ones, in HSE06, the dielectric-dependent hybrid, r²SCAN+rVV10, PBEsol and the LDA: 18 values are off by a mean 8%, 6%, 29%, 42% and 40%, or with signs −2.6%, 3.0%, −29%, −42% and −40% (mark 10%); 11 changes are off by 38%, 20%, 38%, 48% and 43% of their mean size (mark 50%); the sign is right in 10, 11, 10, 9 and 10 of 11 (mark 80%). That passes.", "A ferroelectric cell's permittivity is that of one frozen domain. So a dopant or strain that makes it more polar can lower it here, and yet raise it at room temperature, by bringing the Curie point nearer. No such permittivity has a check against measurements.", "A finer k-mesh moved a soft mode's force constant by up to 0.1 eV/Å² in rutile, anatase and SrTiO₃, which is about 3% of a permittivity of 100, and 30% of one of 1,000. Equivalent axes can differ by as much. Four cases were repeated whole on finer meshes, which moved their gaps by under 1%.", "In the first 63 repeats in Quantum ESPRESSO, with other potentials, PBEsol's 1/ε differed by a median 3%. Soft crystals differed more: KTaO₃'s permittivity was about 330 here and 2,500 there, and BaO's 109 and 75.", "A doped cell is one arrangement, and not an average over them. So the arrangement, and the cell's shape, can decide the sign of a change, and of a trend with the share.", "The learned potential slightly favours polar forms. Of the first 135 cells that were searched again from another seed, two ended lower, by 1 and 4 meV per formula unit. "], "doubts": ["Some of these results are doubtful; see the notes after them."], "static_permittivity_along_a_b_c": {"r²SCAN+rVV10": [112, 112, 23.3], "LDA": [71.7, 71.7, 23.6]}, "mean_static_permittivity": {"r²SCAN+rVV10": 82.6, "LDA": 55.6}, "principal_static_permittivities": {"r²SCAN+rVV10": [23.3, 112, 112], "LDA": [23.5, 71.2, 72.2]}, "optical_permittivity_along_a_b_c": {"LDA": [6.33, 6.33, 5.8]}, "its_share_of_the_ions'_permittivity": {"r²SCAN+rVV10": [0.19, 0.19, 0.34], "LDA": [0.07, 0.07, 0.26]}, "gap_eV": {"r²SCAN+rVV10": 2.37, "LDA": 2.02, "HSE06": 3.5, "dielectric-dependent hybrid": 3.44}, "dielectric-dependent_hybrid's_share_of_exact_exchange": 0.163, "space_group": {"r²SCAN+rVV10": "P-4m2", "PBEsol": "C2, barely polar", "LDA": "C2, with a polar distortion"}, "a_b_c_A": {"r²SCAN+rVV10": [3.833, 3.833, 9.452], "LDA": [3.801, 3.801, 9.398]}, "angles_deg": {"r²SCAN+rVV10": [90.0, 90.0, 90.0], "LDA": [89.9, 89.9, 90.0]}, "volume_per_formula_unit_A3": {"r²SCAN+rVV10": 34.72, "LDA": 33.95}, "mean_polar_shift_of_Ti_along_a_b_c_A": {"r²SCAN+rVV10": [0.0, 0.0, 0.0], "LDA": [0.006, -0.006, 0.0]}, "polarisation_of_the_ions'_shifts_by_formal_charges_uC_per_cm2": {"r²SCAN+rVV10": 0.0, "LDA": 2.1}, "what_explains_them_in_r²SCAN+rVV10": {"by_element": {"Ti": {"mean_bond_A": 1.954, "shortest_bond_A": 1.884, "coordination": 5.9, "largest_shift_A": 0.09}, "Ta": {"mean_bond_A": 1.946, "shortest_bond_A": 1.867, "coordination": 5.5, "largest_shift_A": 0.16}, "O": {"largest_shift_A": 0.3}}, "framework's_bonds": {"ideal": 90, "lost": 0, "new": 0}, "valence_edge": {"over_the_mean_potential_at_the_oxygen_cores_eV": 122.48, "elements'_shares": {"O": 0.98}}, "conduction_edge": {"over_the_mean_potential_at_the_oxygen_cores_eV": 124.85, "elements'_shares": {"Ti": 0.86, "Ta": 0.11}}}, "changes": {"from": "anatase TiO₂, stress-free", "1000 over the mean static permittivity": {"r²SCAN+rVV10": -8.9, "LDA": -4.4, "methods_agree_on_the_sign": "yes"}, "the permittivity between fields of ±1 MV/cm along the most polarisable axis": {"r²SCAN+rVV10": 30.3, "LDA": 13.2, "methods_agree_on_the_sign": "yes"}, "the gap, in eV": {"r²SCAN+rVV10": -0.18, "LDA": -0.09, "HSE06": -0.19, "dielectric-dependent hybrid": -0.06, "methods_agree_on_the_sign": "yes"}}, "r²SCAN+rVV10_structure": {"cell_A": [[7.666, 0.0, 0.0], [0.0, 7.666, 0.0], [0.0, 0.0, 9.452]], "fractional_positions": {"Ti": "0.0024 0.0000 0.0012; 0.2500 0.2476 0.4988; 0.9982 0.2518 0.2500; 0.2500 0.0000 0.7500; 0.2500 0.7524 0.4988; 0.9982 0.7482 0.2500; 0.2500 0.5000 0.7408; 0.4976 0.0000 0.0012; 0.5018 0.2518 0.2500; 0.7500 0.0000 0.7592; 0.5018 0.7482 0.2500", "Ta": "0.9942 0.5000 0.9836; 0.7500 0.2558 0.5164; 0.5058 0.5000 0.9836; 0.7500 0.7442 0.5164", "O": "0.0030 0.0000 0.2077; 0.2500 0.2475 0.7061; 0.0002 0.2474 0.4602; 0.2500 0.0000 0.9608; 0.2500 0.0000 0.5392; 0.0026 0.2498 0.0398; 0.2500 0.2470 0.2923; 0.0025 0.0000 0.7939; 0.0050 0.5000 0.2135; 0.2500 0.7525 0.7061; 0.0002 0.7526 0.4602; 0.2500 0.5000 0.9660; 0.2500 0.5000 0.5359; 0.0026 0.7502 0.0398; 0.2500 0.7530 0.2923; 0.0108 0.5000 0.7866; 0.4970 0.0000 0.2077; 0.7500 0.2392 0.7134; 0.4998 0.2474 0.4602; 0.7500 0.0000 0.9641; 0.7500 0.0000 0.5340; 0.4974 0.2498 0.0398; 0.7500 0.2450 0.2865; 0.4975 0.0000 0.7939; 0.4950 0.5000 0.2135; 0.7500 0.7608 0.7134; 0.4998 0.7526 0.4602; 0.7500 0.5000 0.9901; 0.7500 0.5000 0.5099; 0.4974 0.7502 0.0398; 0.7500 0.7550 0.2865; 0.4892 0.5000 0.7866"}}, "notes_on_the_results": {"doubts": ["In PBEsol a vibration that carries a dipole is so soft that the static permittivity along b (the most polarisable axis in PBEsol) is uncertain by more than 20%.", "The functionals differ more than twofold on the static permittivity along b (the most polarisable axis in PBEsol).", "The cell has a polar distortion in PBEsol and the LDA but not in r²SCAN+rVV10, so their static permittivities lie on opposite sides of a polar instability.", "In the LDA the cell is polar, so its permittivity may be a frozen ferroelectric's, and far from that at room temperature."]}, "run_times": ["a search with the learned potential PET-MAD (47 atoms): 407 s on 16 vCPUs (Intel Xeon).", "a search with the learned potential PET-MAD (47 atoms): 620 s on 32 vCPUs (AMD EPYC).", "PBEsol relaxation in VASP, 9 runs (47 atoms): 242 to 671 s each on 32 vCPUs (AMD EPYC).", "PBEsol forces on displaced atoms in VASP, 15 runs (47 atoms): 1,315 to 2,790 s each on 32 vCPUs (AMD EPYC, Intel Xeon).", "r²SCAN+rVV10 relaxation in VASP, 2 runs (47 atoms): 1,066 to 1,661 s each on 32 vCPUs (AMD EPYC, Intel Xeon).", "PBEsol permittivity and Born charges by perturbation theory in VASP, 2 runs (47 atoms): 1,992 to 2,415 s each on 32 vCPUs (Intel Xeon).", "r²SCAN+rVV10 forces on displaced atoms in VASP, 3 runs (47 atoms): 879 to 1,397 s each on 32 vCPUs (AMD EPYC).", "r²SCAN+rVV10 relaxation under constant forces in VASP, 2 runs (47 atoms): 1,101 to 1,560 s each on 32 vCPUs (AMD EPYC).", "r²SCAN+rVV10 levels on a fine mesh in VASP (47 atoms): 2,303 s on 32 vCPUs (AMD EPYC).", "PBEsol relaxation under constant forces in VASP, 2 runs (47 atoms): 784 to 1,142 s each on 32 vCPUs (AMD EPYC).", "PBEsol levels on a fine mesh in VASP, 2 runs (47 atoms): 1,361 to 1,426 s each on 32 vCPUs (AMD EPYC).", "LDA relaxation in VASP (47 atoms): 895 s on 32 vCPUs (AMD EPYC).", "LDA forces on displaced atoms in VASP, 4 runs (47 atoms): 274 to 1,302 s each on 32 vCPUs (AMD EPYC).", "LDA permittivity and Born charges by perturbation theory in VASP (47 atoms): 1,518 s on 32 vCPUs (AMD EPYC).", "LDA relaxation under constant forces in VASP, 2 runs (47 atoms): 402 to 433 s each on 32 vCPUs (AMD EPYC).", "LDA levels on a fine mesh in VASP (47 atoms): 739 s on 32 vCPUs (AMD EPYC).", "HSE06 single point in VASP (47 atoms): 3,765 s on 32 vCPUs (AMD EPYC).", "dielectric-dependent hybrid single point in VASP (47 atoms): 2,515 s on 32 vCPUs (AMD EPYC)."]}